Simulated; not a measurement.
{"formula": "Ca4MgB3N6", "space_group": "Im-3m", "property": "relaxed structure and formation energy", "method": {"name": "r²SCAN", "program": "dft", "known_error": "On compounds other than oxides and halides in our tests, it missed measured formation enthalpies by 0.06 eV per atom and volumes by 1.6% on average. Its competing phases and elements may have used any of our builds. Put on one zero, their energies agreed within 0.13 meV per atom in nine of ten, but about one magnetic run in fifty ended in another state."}, "notes": ["A learned potential took the relaxation's first steps, and DFT finished it. No distortion of lower symmetry was looked for, except any that an order of spins or orbitals brings, so the crystal may be unstable against one.", "The hull is built from a list of measured and predicted phases of these elements, in the same method. Most of those were relaxed by a learned potential and then loosely by DFT, which in a few left the potential's cell as it was.", "The states at the Fermi level are averaged over about 0.1 eV.", "The formation energy is relative to fcc Ca, hcp Mg, α-rhombohedral B and N₂ molecules.", "Our list of phases has no other structure of this formula, so none was compared."], "values": {"formation_energy_eV_per_atom": -1.254, "energy_above_hull_meV_per_atom": 33, "cohesive_energy_eV_per_atom": 5.35, "band_gap_eV": 0.0, "states_at_fermi_level_per_eV_per_atom": 0.57, "unenhanced_sommerfeld_coefficient_mJ_per_K2_per_mol_of_atoms": 1.34, "density_g_per_cm3": 2.78, "volume_Å3_per_atom": 12.84, "magnetic_order": "none", "dimensions_of_bonding": 3, "is_polar": false, "nearest_neighbours_Å": {"B–N": 1.34, "Mg–N": 2.21, "Ca–N": 2.55}, "neighbours": {"Ca": "6 N at 2.55 Å [CaN₆ octahedron, angles 76 to 104°]", "Mg": "6 N at 2.21 Å [MgN₆ octahedron]", "B": "2 N at 1.34 Å (180° apart)", "N": "1 B at 1.34 Å, 1 Mg at 2.21 Å and 4 Ca at 2.55 Å"}, "shortest_distances_of_other_pairs_Å": {"Ca–Mg": 3.08, "Ca–Ca": 3.56}, "lowest_mixture_of_other_formulas": [{"formula": "Ca3B2N4", "space_group": "Cmce", "share_of_atoms": 0.857, "formation_energy_eV_per_atom": -1.361, "structure_is_from": "the Materials Project"}, {"formula": "Mg3N2", "space_group": "Ia-3", "share_of_atoms": 0.059, "formation_energy_eV_per_atom": -0.922, "structure_is_from": "the Materials Project"}, {"formula": "BN", "space_group": "P6_3/mmc", "share_of_atoms": 0.048, "formation_energy_eV_per_atom": -1.379, "structure_is_from": "the Materials Project"}, {"formula": "Mg", "share_of_atoms": 0.036}], "energy_above_that_mixture_meV_per_atom": 33}, "structure": {"cell": {"a": 7.111}, "sites": [["Ca", "8c", 0.25, 0.25, 0.25], ["Mg", "2a", 0, 0, 0], ["B", "6b", 0, 0.5, 0.5], ["N", "12e", 0.3109, 0, 0]], "relaxed_in": "r²SCAN", "before_relaxation": {"source": "a guess, made by putting other elements into another crystal's structure, and relaxing or resizing it with learned potentials", "space_group": "Im-3m", "cell": {"a": 7.105}, "sites": [["Ca", "8c", 0.25, 0.25, 0.25], ["Mg", "2a", 0, 0, 0], ["B", "6b", 0, 0.5, 0.5], ["N", "12e", 0.3102, 0, 0]]}}, "notes_on_the_results": {"notes": ["Through its 6 N, Ca shares faces with 2 Mg, edges with 6 Ca, and corners with 6 Ca (Ca–N–Ca 160°). Through its 6 N, Mg shares faces with 8 Ca. That count leaves out B.", "The relaxed crystal is itself among the listed phases, one built by analogy with a form of LiCa₄B₃N₆.", "The relaxation ended with a net 0.35 μB in its cell of 14 atoms, which counts as only a trace, so the final run had no spin.", "Its Fermi level lies about 1.1 eV above a gap of about 2.9 eV, with 1 electron between them for every 14 atoms."]}, "run_times": {"relaxation_and_ground_state": ["The learned potential PET-MAD, first guess at the structure, which DFT may not use (14 atoms): 9 s on 4 vCPUs (Intel Xeon).", "r²SCAN single point, 4 runs (14 atoms): from 8 s (8×8×8 k-mesh) to 11 s (4×4×4 k-mesh, spin-polarised) on 4 vCPUs (AMD EPYC), summing to 36 s.", "r²SCAN relaxation (14 atoms, 6×6×6 k-mesh, spin-polarised, 5 steps): 11 s on 16 vCPUs (AMD EPYC).", "r²SCAN single point with band energies (14 atoms, 7×7×7 k-mesh, bands at 68 k-points): 15 s on 4 vCPUs (AMD EPYC).", "Together these used 6.9 vCPU-minutes."]}}